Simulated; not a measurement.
{"formula": "Na3Tl3CrBr8", "space_group": "C2/m", "property": "magnetic ground state among collinear orders", "method": {"name": "r²SCAN+U+rVV10 (U = 1 eV on Cr)", "program": "dft", "known_error": "On oxides and halides with a U in our tests, it told rightly whether a magnet has a net moment or is an antiferromagnet in 158 of 184, missed measured ordered moments by 0.3 μB on average, and gave an order to 10 of 11 that really have none. Its competing phases and elements may have used any of our builds. Put on one zero, their energies agreed within 0.13 meV per atom in nine of ten, but about one magnetic run in fifty ended in another state."}, "notes": ["The moments are spins alone, and a site's is that within a sphere whose radius is about 0.4 of its atom's shortest bond.", "The values with spin–orbit coupling rest on a further run, with no atom moved and the spins started along c. All the others leave it out.", "In our tests on five chlorides and bromides, the gap in r²SCAN with a U was up to 1.5 eV too narrow.", "With a U, an order of the d orbitals can distort a crystal far more than it really does."], "caution": "Some of these results are doubtful; see the notes after them.", "values": {"magnetic_order": "ferromagnetic", "kind_of_order_is_decided_in_this_method": false, "net_moment_μB_per_formula_unit": 4.0, "magnetisation_T": 0.099, "site_moments_μB": {"Cr": 3.61}, "with_spin_orbit": {"sizes_of_spin_moments_μB": {"Cr": 3.61}, "net_spin_moment_μB_per_formula_unit": 4.0}, "without_it_on_the_same_k_points": {"sizes_of_spin_moments_μB": {"Cr": 3.61}, "net_spin_moment_μB_per_formula_unit": 4.0}, "list_of_orders": [{"order": "parallel spins", "energy_meV_per_magnetic_atom": 0}, {"order": "spins opposed in none of the Cr–Cr pairs at 8.37 Å, none at 8.45 Å and all at 9.06 Å", "energy_meV_per_magnetic_atom": 0.0}, {"order": "spins opposed in all of the Cr–Cr pairs at 8.37 Å, half at 8.45 Å and half at 9.06 Å", "energy_meV_per_magnetic_atom": 0.3}, {"order": "spins opposed in none of the Cr–Cr pairs at 8.37 Å, all at 8.45 Å and none at 9.06 Å", "energy_meV_per_magnetic_atom": 0.6}]}, "structure": {"cell": {"a": 14.684, "b": 8.366, "c": 9.099, "beta": 122.65}, "sites": [["Na", "2a", 0, 0, 0], ["Na", "4e", 0.25, 0.25, 0], ["Tl", "2d", 0, 0.5, 0.5], ["Tl", "4f", 0.25, 0.25, 0.5], ["Cr", "2b", 0, 0.5, 0], ["Br", "4i", 0.2375, 0, 0.2132], ["Br", "4i", 0.2559, 0, 0.7799], ["Br", "8j", 0.0101, 0.2789, 0.8092]], "relaxed_in": "r²SCAN+U+rVV10 (U = 1 eV on Cr)", "starting_structure": "a calculated one from the Alexandria database"}, "ground_state": {"method": "r²SCAN+U+rVV10", "program": "dft", "energy_above_hull_meV_per_atom": 45}, "notes_on_the_results": {"notes": ["By their coarse meshes of k-points, the list's energies can be several meV off.", "The crystal's relaxation began in space group R-3m with 15 atoms in the primitive cell, and didn't keep that symmetry.", "The magnetic order is undecided, since the lowest states are too close to rank with confidence. One of them has opposed spins and no net moment, and the values are for another. The spins lie 8.4 Å or more apart and hardly couple, so they would be paramagnetic at all but the lowest temperatures.", "This is the lowest state found from five collinear starts. The list's distances and energies, per Cr, are from rougher runs with fewer k-points, on the structure relaxed from parallel spins. With the full k-points, and relaxed only where that promised a gain, the best other state lies within 0.1 meV per Cr of it. The gap depends on the order: in r²SCAN+U+rVV10 and on the same k-points, another state, with opposed spins and no net moment, has a gap that is 0.09 eV wider. In the rougher runs, an opposed order at +0.3 meV per Cr has a gap in r²SCAN+U+rVV10 that is 0.15 eV wider than parallel spins'. The list leaves out further states, from +1.0 up.", "The electrons with a U may settle in several states, and this is the lowest that a search found in this cell. The orbitals with a U have less symmetry than the starting structure, and the atoms were free to follow. A run that starts from free atoms' orbitals, with high parallel spins, ends instead in a metal. That lies 12 meV per atom above the lowest state that a search of the orbitals finds, with both on a starting guess that a learned potential had relaxed and DFT hadn't."]}}